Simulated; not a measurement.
{"formula": "CsMnF3", "space_group": "P6_3/mmc", "property": "electric field gradients and quadrupole couplings", "method": {"name": "r²SCAN+U (U = 1.7 eV on Mn)", "program": "dft", "known_error": "In our tests on 74 crystals, none a known magnet or with a U, 83 quadrupole couplings lay typically 10% from the measured ones, but small ones can be far off, and in four salts with nearly degenerate d orbitals Fe's Mössbauer splittings were mostly 1.6 to 3 times too large."}, "notes": ["The gradients are for atoms at rest. Vzz is the tensor's principal value of largest size. A coupling is the size of eQVzz/h, for the isotope's tabulated quadrupole moment Q (Stone, IAEA, INDC(NDS)-0833, 2021). A site's number counts its element's sites in the structure's order.", "The gradients are those of the magnetic state, whose order, uneven filling of the orbitals or slight distortion can give a site a gradient or an asymmetry that the structure's symmetry forbids. Where it makes a site's atoms differ, the largest is given. An NQR line leaves out the hyperfine field of that order, which would split it.", "The remaining notes are on the crystal's structure and ground state.", "In our tests on five chlorides and bromides, the gap in r²SCAN with a U was up to 1.5 eV too narrow. We have tested no fluoride, whose gap may be several eV too narrow.", "r²SCAN+U can choose the wrong magnetic order, or give one to a crystal that really has none."], "structure": {"cell": {"a": 6.235, "c": 15.131}, "sites": [["Cs", "2b", 0, 0, 0.25], ["Cs", "4f", "1/3", "2/3", 0.0975], ["Mn", "2a", 0, 0, 0], ["Mn", "4f", "1/3", "2/3", 0.6515], ["F", "6h", 0.5222, 0.0444, 0.25], ["F", "12k", 0.1654, 0.3308, 0.5791]], "relaxed_in": "r²SCAN+U (U = 1.7 eV on Mn)", "starting_structure": "a calculated one from the Materials Project"}, "values": {"sites": {"Cs1": {"Vzz_1e21_V_per_m2": 1.97, "asymmetry": 0.0, "isotope": "133Cs", "quadrupole_coupling_size_MHz": 0.163, "highest_NQR_line_MHz": 0.035}, "Cs2": {"Vzz_1e21_V_per_m2": 0.41, "asymmetry": 0.0, "isotope": "133Cs", "quadrupole_coupling_size_MHz": 0.034, "highest_NQR_line_MHz": 0.007}, "Mn1": {"Vzz_1e21_V_per_m2": 1.02, "asymmetry": 0.0, "Vzz_axis": "along c", "isotope": "55Mn", "quadrupole_coupling_size_MHz": 8.17, "highest_NQR_line_MHz": 2.45}, "Mn2": {"Vzz_1e21_V_per_m2": -0.89, "asymmetry": 0.0, "Vzz_axis": "along c", "isotope": "55Mn", "quadrupole_coupling_size_MHz": 7.11, "highest_NQR_line_MHz": 2.13}, "F1": {"Vzz_1e21_V_per_m2": -3.55, "asymmetry": 0.54}, "F2": {"Vzz_1e21_V_per_m2": 7.09, "asymmetry": 0.01}}}, "ground_state": {"method": "r²SCAN+U", "program": "dft", "energy_above_hull_meV_per_atom": 0, "magnetic_order": "antiferromagnetic"}, "notes_on_the_results": {"notes": ["By Löwdin's projections, Mn1's d orbitals hold 5.18 electrons, and dxy + dx²−y² − (dxz + dyz)/2 − dz² is 0.00, with z along the axis of Vzz; Mn2's d orbitals hold 5.20 electrons, and dxy + dx²−y² − (dxz + dyz)/2 − dz² is −0.01, with z along the axis of Vzz. These counts move charge from anions to cations, so they compare only between sites with like neighbours, and to about 0.03 electron. A positive imbalance makes Vzz more positive, but uneven p orbitals, which aren't counted, often outweigh it."]}, "run_times": {"this_property": ["r²SCAN+U single point with electric field gradients (30 atoms, 108 k-points, spin-polarised): 45 s on 16 vCPUs (AMD EPYC).", "r²SCAN+U single point (30 atoms, 108 k-points, spin-polarised): 39 s on 16 vCPUs (AMD EPYC).", "Together these used 22 vCPU-minutes."]}}